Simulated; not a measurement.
{"formula": "Li3CuNp2Se6", "space_group": "C2/m", "property": "orbital make-up of the electronic states", "method": {"name": "r²SCAN, with Löwdin's projections of the states", "program": "our DFT code", "known_error": "In our tests on 61 crystals, our DFT code and VASP agreed within 0.05 eV on a centre and 1 point on a share nine times in ten, but another choice of orbitals often changes a share by 10 to 60% of itself, and typically moves a centre by 0.1 eV, or by 0.3 for an early metal's d and 0.7 for a metal's p."}, "notes": ["Our DFT code projects the states on free atoms' orbitals, made orthogonal by Löwdin's method, and our own script averages over energy, so counts and shares are approximate.", "A shell's centre is the mean energy of the middle 80% of its filled states, over all its element's atoms, and its marks are the means around their 10% and 90% points. Its count includes its share of the bonds, so a formally empty shell has one too.", "Energies are from the valence-band top, and states are counted down to −12 eV, or −17 for Np 6d and Se 4p. A shell may have gaps between its marks, so its centre is a mean and needn't be a level. Weight in a distant band can pull a mark far out, and the centre too.", "In reality the 5f states of Np are much changed by spin–orbit coupling and by correlation, which are left out, so their figures are only a rough guide.", "The shares of the highest filled and the lowest empty state are means over any states that are degenerate with them. Those within 0.3 eV can differ, since a flatter band nearby can outweigh that state.", "The rest of the states lies in shells that aren't named, such as most elements' outer s, or in no orbital, as between the atoms. Most metals' empty p shells aren't projected on, so their neighbours' counts and shares take in part of that weight.", "The d shell of Np is wide enough to take in part of the neighbours' states, so its weight in the filled states can be too high.", "These states are calculated without spin–orbit coupling, which would split Se 4p.", "The remaining notes are on the crystal's structure and ground state.", "A partly filled 5f shell has several states in r²SCAN, and a calculation can end in one that is up to 0.1 eV per atom above the lowest, with another gap and another ranking of the magnetic orders.", "The ground state's moments on neptunium are the spins alone, without the orbital moments that spin–orbit coupling brings. The real moments on neptunium, and their order, may be quite different, or they may vanish.", "r²SCAN puts the filled 5f levels of neptunium too high and the empty ones too low, so the real gap may be much wider than r²SCAN's.", "r²SCAN can choose the wrong magnetic order, or give one to a crystal that really has none."], "values": {"filled_shells": {"Cu 3d": {"electrons_per_atom": 9.8, "centre_eV": -1.23, "lower_mark_eV": -2.5, "upper_mark_eV": -0.2}, "Np 6d": {"electrons_per_atom": 2.3, "centre_eV": null, "lower_mark_eV": null, "upper_mark_eV": -1.7}, "Np 5f": {"electrons_per_atom": 3.9, "centre_eV": -1.29, "lower_mark_eV": -2.4, "upper_mark_eV": -0.7}, "Se 4p": {"electrons_per_atom": 4.7, "centre_eV": -2.57, "lower_mark_eV": -4.0, "upper_mark_eV": -1.0}}, "shares_within_0.3_eV_of_the_valence_band_top_percent": {"Cu 3d": 44, "Se 4p": 39, "Np 5f": 11, "Np 6d": 3, "the rest": 3}, "shares_within_0.3_eV_of_the_conduction_band_bottom_percent": {"Np 5f": 81, "Se 4p": 12, "Np 6d": 4, "Cu 3d": 1, "the rest": 3}, "shares_of_the_highest_filled_state_percent": {"Se 4p": 49, "Cu 3d": 40, "Np 5f": 7, "Np 6d": 2, "the rest": 3}, "shares_of_the_lowest_empty_state_percent": {"Np 5f": 79, "Se 4p": 11, "Np 6d": 5, "Cu 3d": 2, "the rest": 3}}, "structure": {"cell": {"a": 6.896, "b": 11.956, "c": 6.861, "beta": 109.52}, "sites": [["Li", "2a", 0, 0, 0], ["Li", "4g", 0, 0.3326, 0], ["Cu", "2d", 0, 0.5, 0.5], ["Np", "4h", 0, 0.1666, 0.5], ["Se", "4i", 0.2549, 0, 0.7493], ["Se", "8j", 0.2469, 0.3359, 0.7493]], "relaxed_in": "r²SCAN", "starting_structure": "a calculated one from the Alexandria database"}, "ground_state": {"method": "r²SCAN", "program": "our DFT code", "energy_above_hull_meV_per_atom": 59, "magnetic_order": "antiferromagnetic"}, "notes_on_the_results": {"notes": ["Part of Np 6d lies far down, among the s bands, which pull its lower mark down to −12.6 eV, and can pull its centre too, which comes out at −4.31 eV, so neither is given as a value."]}, "run_times": {"this_property": ["Our DFT code, r²SCAN single point with density of states (24 atoms, 75 k-points, 500-point k-mesh for the density of states, spin-polarised): 13 min on 16 vCPUs (Intel Xeon)."]}}